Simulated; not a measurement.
{"material": "Fd-3m YPt₂(110) on P6₃/mmc V₂GaC(0001)", "family": "joints between two conductors", "design": {"substrate": "V2GaC", "film": "YPt2", "fit": 1}, "method": "One abrupt interface between two stoichiometric slabs in vacuum, at 0 K, with the film strained to the substrate. Indices are on the axes of each space group's standard setting. Each crystal was relaxed beforehand in r²SCAN+rVV10 in VASP. The learned potential PET-MAD ranked its faces and endings, and with D3 chose the arrangement, and but for magnetic metals and some other magnets set the film's thinning and inner displacements and each slab's far face, which DFT holds as they are. r²SCAN+rVV10 in our DFT code (PAW, 480 eV, dipole correction) relaxed up to 6 Å on each side of the interface, and the same atoms of each slab alone, for up to three pairs of endings. The values are those of the pair with the highest work of separation less the cost of its two cuts, which is the potential's less what the bare slabs gain in DFT.", "check_against_measurements": {"summary": "The works were compared with published values for 30 pairs. The 6 pairs of solid elements, whose values rest on estimated surface energies, were 0.27 J/m² off (root mean square), but the 24 of a metal on a carbide, nitride or boride, mostly measured as liquid drops and then raised by 28% (the median by which the solid metals' calculated surface energies exceed their liquids' measured surface tensions), were 1.3 J/m² too high on average, and their differences hardly beat predicting none (1.15 against 1.26 J/m²). The work functions of 41 faces, nearly all of elements, were 0.31 eV off, and 0.11 eV too low on average. Works between other compounds, and the distance, are unchecked. About a fifth of the library was added after this comparison: most of its magnets, ordered alloys and semimetals, every crystal of over 24 atoms, and those with Pr, Nd or a noble gas.", "properties": {"work of separation": {"bar": "missed, with an error in a change of 1.18 J/m², against a bar of 0.45 and 1.44 for predicting no change", "least_change_taken_as_resolved": "1.45 J/m²"}, "contact potential": {"bar": "missed, with an error in a change of 0.41 eV, against a bar of 0.30 and 0.82 for predicting no change", "least_change_taken_as_resolved": "0.45 eV"}}}, "warnings": ["Nothing tests how far the two crystals would react in time, or whether this interface could be grown. Other faces, endings or oxygen contents can give very different values."], "substrate": {"formula": "V2GaC", "space_group": "P6_3/mmc", "lattice_lengths_A": [2.912, 2.912, 12.758], "face": "(0001)", "cells_in_the_ending": 1, "outer_planes_before_relaxing": "V, C at 1.1 Å, V at 2.2 Å", "on_the_relaxed_bare_face": "each element's outermost atom lies at a depth of 0.0 Å for V, 1.0 Å for C and 4.2 Å for Ga", "bare_work_function_eV": 4.87}, "film": {"formula": "YPt2", "space_group": "Fd-3m", "lattice_lengths_A": [7.633, 7.633, 7.633], "face": "(110)", "cells_in_the_ending": 1, "outer_planes_before_relaxing": "Pt₂, Y₂Pt₂ at 1.3 Å, Pt₂ at 2.7 Å", "on_the_relaxed_bare_face": "each element's outermost atom lies at a depth of 0.0 Å for Pt and 1.1 Å for Y", "note": "The lattice lengths are the unstrained crystal's, and the bare levels the strained film's.", "bare_work_function_eV": 4.46}, "fit": "2 cells of YPt₂(110) on 11 of V₂GaC(0001), with [001] along [5-4-10], in 80.8 Å² and 148 atoms; the film is strained by +2.2% and −4.1% in the plane and +0.9% along its normal", "values": {"work_of_separation_J_per_m2": 4.05, "shortest_distance_across_A": 2.36, "contact_potential_eV": -0.41}, "standard_errors": {}, "definitions": {"work_of_separation_J_per_m2": "The energy to part the interface into two relaxed slabs, with the film still strained.", "shortest_distance_across_A": "The shortest distance between an atom of the substrate and one of the film.", "contact_potential_eV": "The film's work function less the substrate's, on the bare faces that join."}, "search": ["the learned potential PET-MAD, with D3's dispersion, relaxed 64 placings of 6 pairs of endings, and has a work of separation of 4.66 J/m² for this one", "V₂GaC ends, before relaxing and in one cell of its face, in V, C at 1.1 Å, V at 2.2 Å", "YPt₂ ends, before relaxing and in one cell of its face, in Pt₂, Y₂Pt₂ at 1.3 Å, Pt₂ at 2.7 Å"], "other_endings": ["in the same DFT with YPt₂ ending in Pt, Y₂Pt₂ at 1.3 Å, Pt₂ at 2.7 Å (the cut goes through a plane of Pt₂, and leaves it partly filled, with Pt), which ranks 0.42 J/m² behind: contact potential −0.82 eV and work of separation 3.52 J/m², with a bare work function of 4.05 eV for YPt₂ and Pt–V nearest across (its joined cell's furthest atom, of Pt, moved 1.07 Å)", "in the same DFT with YPt₂ ending in Y₂Pt₂, Pt₂ at 1.3 Å, Y₂Pt₂ at 2.7 Å, which ranks 0.81 J/m² behind: contact potential −1.51 eV and work of separation 3.23 J/m², with a bare work function of 3.35 eV for YPt₂ and Pt–V nearest across (its joined cell's furthest atom, of Y, moved 0.30 Å)"], "bonding": "shortest distance across 2.36 Å (Pt–V, the film's atom first); contacts within 1.17 times their covalent radii and 0.7 Å of both atoms' shortest: Pt–V 26.0 per nm² at 2.36–3.31 Å, Y–V 5.0 per nm² at 3.17–3.34 Å", "structure": {"cell_A": [[-1.456, 7.566, 0.0], [-10.192, -2.522, 0.0], [0.0, 0.0, 38.4]], "symbols": "Ga V C V Ga V C V Ga V C V Ga V C V Ga V C V Ga V C V Ga V C V Ga V C V Ga V C V Ga V C V Ga V C V Ga V C V Ga V C V Ga V C V Ga V C V Ga V C V Ga V C V Ga V C V Ga V C V Ga V C V Ga V C V Ga V C V Y Y Pt Pt Pt Pt Y Y Pt Pt Pt Pt Y Y Pt Pt Pt Pt Y Y Pt Pt Pt Pt Y Y Pt Pt Pt Pt Y Y Pt Pt Pt Pt Y Y Pt Pt Pt Pt Y Y Pt Pt Pt Pt Y Y Pt Pt Pt Pt Y Y Pt Pt Pt Pt", "substrate_atoms": 88, "positions_from_the_learned_potential_A": [[-8.74, 1.69, 6.94], [-7.28, 0.84, 9.03], [-8.74, 0.0, 10.13], [-8.74, 1.68, 11.23], [-7.3, 0.85, 13.32], [-8.73, 1.69, 15.47], [-8.72, -0.02, 16.55], [-7.26, 0.84, 17.66], [-10.19, 4.21, 6.94], [-8.74, 3.37, 9.03], [-10.19, 2.52, 10.13], [-10.19, 4.21, 11.23], [-8.74, 3.35, 13.33], [-10.2, 4.18, 15.42], [-10.19, 2.52, 16.57], [-8.74, 3.44, 17.62], [-5.82, 1.69, 6.94], [-4.37, 0.84, 9.03], [-5.83, 0.0, 10.13], [-5.83, 1.68, 11.23], [-4.38, 0.83, 13.32], [-5.84, 1.7, 15.41], [-5.82, 0.02, 16.48], [-4.41, 0.92, 17.59], [-7.28, 4.21, 6.94], [-5.82, 3.37, 9.03], [-7.28, 2.52, 10.13], [-7.28, 4.21, 11.23], [-5.82, 3.38, 13.32], [-7.27, 4.21, 15.43], [-7.28, 2.54, 16.55], [-5.82, 3.4, 17.62], [-7.28, -0.84, 6.94], [-7.28, 5.89, 9.03], [-8.74, 5.05, 10.13], [-7.28, -0.84, 11.23], [-7.28, 5.88, 13.32], [-7.29, -0.82, 15.42], [-8.76, 5.06, 16.47], [-7.33, 5.88, 17.59], [-2.91, 1.69, 6.94], [-1.46, 0.84, 9.03], [-2.91, 0.0, 10.13], [-2.91, 1.68, 11.23], [-1.45, 0.82, 13.32], [-2.92, 1.66, 15.39], [-2.96, -0.02, 16.53], [-1.5, 0.83, 17.52], [-4.37, 4.21, 6.94], [-2.91, 3.37, 9.03], [-4.37, 2.52, 10.13], [-4.37, 4.21, 11.23], [-2.91, 3.38, 13.33], [-4.37, 4.25, 15.44], [-4.37, 2.56, 16.47], [-2.86, 3.3, 17.53], [-4.37, -0.84, 6.94], [-4.37, 5.89, 9.03], [-5.83, 5.05, 10.13], [-4.37, -0.84, 11.23], [-4.37, 5.89, 13.32], [-4.36, -0.86, 15.45], [-5.81, 5.07, 16.59], [-4.33, 5.9, 17.76], [-10.19, -0.84, 6.94], [-8.74, -1.68, 9.03], [-0.0, 0.0, 10.13], [-10.19, -0.84, 11.23], [-8.73, -1.69, 13.32], [-10.16, -0.86, 15.41], [-1.46, 7.53, 16.52], [-8.75, -1.75, 17.62], [-1.46, 4.21, 6.94], [-10.19, 0.84, 9.03], [-1.46, 2.52, 10.13], [-1.46, 4.21, 11.23], [-10.18, 0.85, 13.33], [-1.43, 4.22, 15.44], [-1.41, 2.5, 16.45], [-10.15, 0.78, 17.65], [-2.91, 6.73, 6.94], [-1.46, 5.89, 9.03], [-2.91, 5.05, 10.13], [-2.91, 6.73, 11.23], [-1.46, 5.88, 13.32], [-2.93, 6.69, 15.44], [-2.91, 5.04, 16.57], [-1.45, 5.88, 17.7], [-6.15, 2.47, 31.46], [-8.24, -0.36, 31.46], [-10.47, 4.21, 31.13], [-7.92, 4.83, 31.06], [-8.8, 2.35, 30.46], [-5.61, -0.24, 30.46], [-9.42, 5.48, 28.7], [-6.42, 4.19, 28.7], [-7.18, 1.08, 28.77], [-9.72, 0.41, 28.78], [-5.56, -0.54, 27.49], [-8.83, 2.64, 27.48], [-6.13, 2.33, 26.12], [-8.26, -0.22, 26.12], [-10.47, 4.21, 26.12], [-7.92, 4.83, 26.11], [-8.84, 2.63, 24.75], [-5.56, -0.52, 24.75], [-9.42, 5.46, 23.46], [-6.44, 4.2, 23.36], [-7.23, 1.11, 23.34], [-9.76, 0.42, 23.38], [-5.69, -0.7, 22.15], [-8.94, 2.87, 22.09], [-6.17, 2.26, 20.67], [-8.13, -0.48, 20.6], [-10.35, 4.24, 19.96], [-7.71, 4.65, 19.91], [-8.76, 2.02, 19.59], [-5.44, -0.26, 19.56], [-1.06, 3.73, 31.46], [-3.14, 0.9, 31.46], [-5.38, 5.47, 31.13], [-2.83, 6.09, 31.06], [-3.7, 3.61, 30.46], [-0.51, 1.02, 30.46], [-4.32, 6.74, 28.7], [-1.32, 5.45, 28.7], [-2.09, 2.34, 28.77], [-4.62, 1.67, 28.78], [-0.47, 0.72, 27.49], [-3.74, 3.9, 27.48], [-1.03, 3.59, 26.12], [-3.16, 1.04, 26.12], [-5.38, 5.47, 26.12], [-2.83, 6.1, 26.11], [-3.74, 3.89, 24.75], [-0.46, 0.74, 24.75], [-4.32, 6.77, 23.36], [-1.35, 5.45, 23.44], [-2.1, 2.22, 23.3], [-4.66, 1.7, 23.37], [-0.37, 0.46, 22.07], [-3.65, 4.04, 22.12], [-1.12, 3.84, 20.58], [-3.06, 1.0, 20.53], [-5.3, 5.63, 20.78], [-2.78, 6.2, 20.04], [-4.02, 3.68, 19.54], [-0.38, 1.32, 19.56]], "relaxed_positions_A": [[-8.74, 1.69, 6.94], [-7.28, 0.84, 9.03], [-8.74, 0.0, 10.13], [-8.74, 1.68, 11.23], [-7.29, 0.86, 13.31], [-8.74, 1.69, 15.43], [-8.72, -0.0, 16.53], [-7.27, 0.85, 17.62], [-10.19, 4.21, 6.94], [-8.74, 3.37, 9.03], [-10.19, 2.52, 10.13], [-10.19, 4.21, 11.23], [-8.74, 3.36, 13.31], [-10.21, 4.18, 15.4], [-10.2, 2.51, 16.56], [-8.73, 3.43, 17.59], [-5.82, 1.69, 6.94], [-4.37, 0.84, 9.03], [-5.83, 0.0, 10.13], [-5.83, 1.68, 11.23], [-4.38, 0.84, 13.31], [-5.85, 1.71, 15.38], [-5.83, 0.03, 16.46], [-4.42, 0.92, 17.58], [-7.28, 4.21, 6.94], [-5.82, 3.37, 9.03], [-7.28, 2.52, 10.13], [-7.28, 4.21, 11.23], [-5.82, 3.38, 13.31], [-7.28, 4.21, 15.4], [-7.29, 2.53, 16.52], [-5.83, 3.39, 17.59], [-7.28, -0.84, 6.94], [-7.28, 5.89, 9.03], [-8.74, 5.05, 10.13], [-7.28, -0.84, 11.23], [-7.27, 5.89, 13.31], [-7.29, -0.83, 15.38], [-8.75, 5.06, 16.45], [-7.35, 5.91, 17.57], [-2.91, 1.69, 6.94], [-1.46, 0.84, 9.03], [-2.91, 0.0, 10.13], [-2.91, 1.68, 11.23], [-1.45, 0.83, 13.31], [-2.92, 1.67, 15.37], [-2.96, -0.01, 16.53], [-1.49, 0.85, 17.52], [-4.37, 4.21, 6.94], [-2.91, 3.37, 9.03], [-4.37, 2.52, 10.13], [-4.37, 4.21, 11.23], [-2.91, 3.38, 13.32], [-4.38, 4.24, 15.42], [-4.37, 2.56, 16.47], [-2.87, 3.32, 17.55], [-4.37, -0.84, 6.94], [-4.37, 5.89, 9.03], [-5.83, 5.05, 10.13], [-4.37, -0.84, 11.23], [-4.37, 5.9, 13.32], [-4.37, -0.84, 15.42], [-5.83, 5.07, 16.57], [-4.35, 5.89, 17.7], [-10.19, -0.84, 6.94], [-8.74, -1.68, 9.03], [-0.0, 0.0, 10.13], [-10.19, -0.84, 11.23], [-8.73, -1.69, 13.31], [-10.18, -0.86, 15.39], [-1.47, 7.54, 16.52], [-8.74, -1.72, 17.56], [-1.46, 4.21, 6.94], [-10.19, 0.84, 9.03], [-1.46, 2.52, 10.13], [-1.46, 4.21, 11.23], [-10.19, 0.85, 13.32], [-1.45, 4.22, 15.42], [-1.43, 2.5, 16.45], [-10.18, 0.78, 17.62], [-2.91, 6.73, 6.94], [-1.46, 5.89, 9.03], [-2.91, 5.05, 10.13], [-2.91, 6.73, 11.23], [-1.47, 5.88, 13.31], [-2.93, 6.7, 15.43], [-2.92, 5.04, 16.56], [-1.45, 5.89, 17.67], [-6.12, 2.44, 31.48], [-8.2, -0.39, 31.48], [-10.44, 4.18, 31.15], [-7.89, 4.81, 31.08], [-8.76, 2.32, 30.48], [-5.58, -0.26, 30.48], [-9.38, 5.45, 28.72], [-6.38, 4.16, 28.72], [-7.15, 1.05, 28.79], [-9.69, 0.38, 28.8], [-5.53, -0.56, 27.51], [-8.8, 2.62, 27.5], [-6.1, 2.3, 26.14], [-8.23, -0.25, 26.14], [-10.44, 4.18, 26.14], [-7.89, 4.81, 26.13], [-8.8, 2.6, 24.77], [-5.52, -0.55, 24.77], [-9.38, 5.42, 23.46], [-6.4, 4.17, 23.37], [-7.18, 1.13, 23.35], [-9.7, 0.39, 23.41], [-5.67, -0.69, 22.16], [-8.93, 2.82, 22.09], [-6.12, 2.2, 20.67], [-8.04, -0.54, 20.56], [-10.29, 4.25, 19.88], [-7.62, 4.61, 19.84], [-8.7, 2.0, 19.58], [-5.3, -0.31, 19.56], [-1.02, 3.7, 31.48], [-3.11, 0.88, 31.48], [-5.34, 5.44, 31.15], [-2.79, 6.07, 31.08], [-3.66, 3.58, 30.48], [-0.48, 1.0, 30.48], [-4.29, 6.71, 28.72], [-1.29, 5.42, 28.72], [-2.05, 2.31, 28.79], [-4.59, 1.64, 28.8], [-0.43, 0.7, 27.51], [-3.7, 3.88, 27.5], [-1.0, 3.56, 26.14], [-3.13, 1.02, 26.14], [-5.34, 5.44, 26.14], [-2.79, 6.07, 26.13], [-3.71, 3.86, 24.77], [-0.43, 0.71, 24.77], [-4.27, 6.77, 23.37], [-1.34, 5.41, 23.46], [-2.03, 2.2, 23.29], [-4.6, 1.65, 23.41], [-0.29, 0.46, 22.06], [-3.66, 3.93, 22.12], [-1.1, 3.92, 20.52], [-3.0, 1.08, 20.54], [-5.21, 5.68, 20.9], [-2.75, 6.26, 19.97], [-4.08, 3.76, 19.53], [-0.34, 1.35, 19.55]], "largest_force_eV_per_A": 0.038}, "run_times": ["structure search with the learned potential PET-MAD and D3 (148 atoms): 270 s on 16 vCPUs (Intel Xeon).", "r²SCAN+rVV10 relaxation of a slab in our DFT code, 7 runs (60 to 148 atoms): 58 to 382 s each on 16 vCPUs (AMD EPYC).", "r²SCAN+rVV10 single point of a slab in our DFT code, 7 runs (60 to 148 atoms): 24 to 337 s each on 16 vCPUs (AMD EPYC)."]}